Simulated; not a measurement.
{"formula": "Mg2Sn", "space_group": "Fm-3m", "property": "the electronic and static permittivities, Born charges and optical vibrations at Γ", "method": {"name": "the dielectric response, starting from the crystal as relaxed in r²SCAN+rVV10", "program": "our DFT code", "run_in": "r²SCAN+rVV10", "as_run": ["Our DFT code calculated the response to a field by perturbation theory in r²SCAN, and the vibrations at Γ from displacements in r²SCAN+rVV10, for the relaxed crystal."], "by_quantity": ["birefringence: r²SCAN, of the electrons alone, at long wavelengths; in size", "electronic permittivity: r²SCAN", "refractive index: r²SCAN, of the electrons alone, at long wavelengths"], "in_general": "Perturbation theory gives the electronic permittivity and, except in most magnets, the Born charges. Where it can't take the ground state's functional, another stands in. Harmonic vibrations give the ions' part. Against measurements, r²SCAN's electronic permittivity was typically 5% off (HSE06's 2%), at worst 31% high or 66% low, and the top frequency 3%. Across 120 crystals, r²SCAN's static permittivity was typically 4% off below 20, and 21% above. Our DFT code gives the electrons' response and force constants. A repeat uses VASP. Our own scripts take slopes where runs give only forces or Berry phases, impose symmetry and sum rules, find the modes, and apply Gonze and Lee's formulas."}, "notes": ["Our DFT code calculated the response to a field by perturbation theory in r²SCAN, and the vibrations at Γ from displacements in r²SCAN+rVV10, for the relaxed crystal."], "values": {"electronic_permittivity": "15.04 (in r²SCAN)", "static_permittivity": 21.7, "refractive_index": "3.878 (in r²SCAN)", "birefringence": "0 (in r²SCAN)", "lowest_optical_vibration_at_Γ_in_cm⁻¹": 196, "highest_vibration_at_Γ_without_the_longitudinal_shift_in_cm⁻¹": 228, "highest_vibration_at_Γ_with_the_longitudinal_shift_in_cm⁻¹": 236}, "structure": {"cell": {"a": 6.741}, "sites": [["Mg", "8c", 0.25, 0.25, 0.25], ["Sn", "4a", 0, 0, 0]], "relaxed_in": "r²SCAN+rVV10", "starting_structure": "a measured one from the Crystallography Open Database"}, "notes_on_the_results": {"notes": ["Electronic permittivity ε∞, with the ions held: 15.04. Well below the gap and above the vibrations, the mean gives a refractive index of 3.878.", "Born charges in e, as means over directions: Mg +1.86, Sn −3.71.", "Static permittivity, with the ions free and the cell held: 21.7. The ions' part comes from the vibration at 196 cm⁻¹, whose kinetic energy is 71% Mg and 29% Sn.", "Optical vibrations at Γ, without the longitudinal shift, in cm⁻¹: 196* (×3), 228 (×3). Those marked * are infrared-active. The lowest one's kinetic energy is 71% Mg and 29% Sn, and the highest one's 100% Mg. With the field that a long polar wave brings, the highest frequency in any direction is 236 cm⁻¹, and that vibration's kinetic energy is 71% Mg and 29% Sn."]}, "run_times": {"this_calculation": ["Our DFT code, r²SCAN+rVV10 finite-difference Γ-point phonons with their ground state (3 atoms, 6×6×6 k-mesh): 14 s on 4 vCPUs (AMD EPYC).", "Our DFT code, r²SCAN DFPT permittivity and Born charges with their ground state (3 atoms, 6×6×6 k-mesh, 10×10×10 non-uniform k-mesh for the field's response in a reduced basis): 33 s on 4 vCPUs (AMD EPYC).", "Together these used 3.1 vCPU-minutes."]}}